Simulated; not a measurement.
{"formula": "AgAsOS", "space_group": "P2_1", "property": "spin–orbit splittings at the band edges", "method": {"name": "r²SCAN with spin–orbit coupling", "program": "dft", "known_error": "In our tests on 11 semiconductors with no atom heavier than tellurium, r²SCAN's split-off energies were typically 5% under the measured ones (in Carrier and Wei, arXiv:cond-mat/0403409), while its gaps are usually too narrow, and its spin splittings have had only one test against measurement (Sakano et al., arXiv:1205.3005)."}, "notes": ["The bands, and so the gap, were made self-consistent with spin–orbit coupling, with no atom moved.", "Coordinates of k are in the reciprocal axes of the conventional cell.", "The remaining notes are on the crystal's structure and ground state.", "r²SCAN puts Cu's and Ag's filled d levels too high, so such a compound's gap is typically 0.6 to 1.1 eV too narrow, and can close."], "structure": {"cell": {"a": 6.328, "b": 4.58, "c": 11.564, "beta": 98.45}, "sites": [["Ag", "2a", 0.028, 0, 0.2024], ["Ag", "2a", 0.3717, 0.6631, 0.9495], ["As", "2a", 0.1645, 0.3381, 0.4767], ["As", "2a", 0.4237, 0.051, 0.7129], ["O", "2a", 0.0827, 0.9628, 0.4762], ["O", "2a", 0.3302, 0.3524, 0.6156], ["S", "2a", 0.1303, 0.9922, 0.8013], ["S", "2a", 0.3861, 0.8477, 0.1513]], "relaxed_in": "r²SCAN", "starting_structure": "a calculated one from the Open Quantum Materials Database"}, "values": {"r²SCAN_gap_without_the_coupling_eV": 2.12, "r²SCAN_gap_with_the_coupling_eV": 2.1, "valence_top_at": "near k = (0.04, 0, −0.21)", "conduction_bottom_at": "near k = (0.02, 0, 0.44)", "valence_spin_splitting_meV": 7, "conduction_spin_splitting_meV": 7, "conduction_spin_splitting_coefficient_α_eV_Å": 0.13}, "ground_state": {"method": "r²SCAN", "program": "dft", "energy_above_hull_meV_per_atom": 46, "magnetic_order": "none"}, "notes_on_the_results": {"notes": ["Without the coupling, neither edge is a threefold level that lies clear of the other bands, so no split-off energy is given.", "Spins at the valence edge: the band's two branches lie 6.6 meV apart. The edge lies 0.116 Å⁻¹ from Γ, where time reversal makes them meet, and 5.4 meV higher than the band there. The mean of the two branches is higher at the edge too, and without the coupling the edge already lies 0.08 Å⁻¹ from Γ. So it has been moved by something besides the splitting, and no linear coefficient describes it. Close to Γ the band's branches part by 2αk, with α of 0.06 eV Å roughly along [1 0 0], under 0.05 along [1 0 2], and next to nothing at right angles to both, which doesn't count as the edge's.", "Spins at the conduction edge: the band's two branches lie 7.0 meV apart. The edge lies 0.037 Å⁻¹ from the zone-boundary point k = (0, 0, 0.5), where time reversal makes them meet, and under 1 meV lower than the band there. Near that point they part by 2αk, with a linear coefficient α of 0.13 eV Å roughly along [1 0 0], 0.08 along [0 1 0], and 0.06 at right angles to both. The spins mix Rashba's pattern with Dresselhaus's. Their component along any one axis makes up at most 63% of their squared length, with each direction of k weighted by its splitting squared. Rashba's pattern makes up 52% of the spins' squared length, with the same weights."]}, "run_times": {"this_property": ["r²SCAN+SOC single point with band energies (16 atoms, 32 k-points, with a search for the band edges over many further k-points): 1.7 min on 16 vCPUs (AMD EPYC)."]}}